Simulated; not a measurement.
{"series": "Permittivity and gap: rutile TiO₂ with 1 Al for Ti in 8 formula units, made neutral, in the lowest arrangement found, as a (001) film at −2% biaxial strain", "what_changes": "what makes it neutral", "about": "These values are gathered from the members' own records, and the series may have further members that aren't given here. A pair of members is compared in the methods that have both. The methods disagree on it if two put it in opposite orders, each by more than any stated margin, and it's otherwise too close to tell if one is within that margin. Signs are counted likewise. A percentage is null where the mean size is within the margin. Agreement between methods doesn't show that they're right.", "quantities": [{"quantity": "1000 over the static permittivity normal to the film", "methods_and_checks": ["DFT in VASP at 0 K, in small ordered cells, from structures that the learned potential PET-MAD proposed. Each functional has its own relaxations. A ferroelectric cell's permittivity is that of one frozen domain. So a dopant or strain that makes it more polar can lower it here, and yet raise it at room temperature, by bringing the Curie point nearer. No such permittivity has a check against measurements. Of the checks against measurements that bear on such cells, r²SCAN+rVV10 passed 1 and missed 4, as the members' records say. It missed the check of changes with doping and alloying. A doped cell is one arrangement in one shape of cell, either of which can decide the sign of a change. Undoped rutile TiO₂ is much too soft here. Its permittivity in r²SCAN+rVV10 is about 270 along a and 440 along c, against a measured 90 and 167 at room temperature, and 115 and 251 at 4 K (Samara and Peercy). So it probably turns polar too readily with strain or dopants. In PBEsol even the stress-free crystal distorts, by its vibration at (½, ½, ¼), which the real one doesn't."], "members": [{"member": "1 F for O", "note": "By formal charges, its ions' shifts give a polarisation in µC/cm² of 8.6 in r²SCAN+rVV10, 9.3 in PBEsol and 8.1 in the LDA.", "r²SCAN+rVV10": 10.2, "PBEsol": 7.8, "LDA": 10.6}, {"member": "1 Ta for Ti", "note": "As the cell repeats, its added Al and Ta atoms form endless rows of sites under 4.7 Å apart. By formal charges, its ions' shifts give a polarisation in µC/cm² of 6.3 in r²SCAN+rVV10, 7.2 in PBEsol and 6.1 in the LDA. Its own record lists a doubt.", "r²SCAN+rVV10": 11.7, "PBEsol": 9.8, "LDA": 11.8}, {"member": "1 interstitial H", "note": "By formal charges, its ions' shifts give a polarisation in µC/cm² of 8.9 in r²SCAN+rVV10, 9.4 in PBEsol and 7.4 in the LDA.", "r²SCAN+rVV10": 9.5, "PBEsol": 7.2, "LDA": 9.9}], "agreement": {"margin": 0.3, "all methods": {"on_each_member's_sign": {"agree": 3, "disagree": 0}, "on_each_pair's_order": {"agree": 3, "disagree": 0}}, "PBEsol against r²SCAN+rVV10": {"on_each_member's_sign": {"agree": 3, "disagree": 0}, "on_each_pair's_order": {"agree": 3, "disagree": 0}, "mean_difference": -2.2, "mean_absolute_difference_as_percent_of_the_mean_size": 21.0, "mean_absolute_difference_in_changes_between_members_as_percent_of_their_mean_size": 22.7}, "LDA against r²SCAN+rVV10": {"on_each_member's_sign": {"agree": 3, "disagree": 0}, "on_each_pair's_order": {"agree": 3, "disagree": 0}, "mean_difference": 0.3, "mean_absolute_difference_as_percent_of_the_mean_size": 2.9, "mean_absolute_difference_in_changes_between_members_as_percent_of_their_mean_size": 13.6}}}, {"quantity": "1000 over the mean static permittivity", "methods_and_checks": ["DFT in VASP at 0 K, in small ordered cells, from structures that the learned potential PET-MAD proposed. Each functional has its own relaxations. A ferroelectric cell's permittivity is that of one frozen domain. So a dopant or strain that makes it more polar can lower it here, and yet raise it at room temperature, by bringing the Curie point nearer. No such permittivity has a check against measurements. Of the checks against measurements that bear on such cells, r²SCAN+rVV10 passed 1 and missed 4, as the members' records say. It missed the check of changes with doping and alloying. A doped cell is one arrangement in one shape of cell, either of which can decide the sign of a change. Undoped rutile TiO₂ is much too soft here. Its permittivity in r²SCAN+rVV10 is about 270 along a and 440 along c, against a measured 90 and 167 at room temperature, and 115 and 251 at 4 K (Samara and Peercy). So it probably turns polar too readily with strain or dopants. In PBEsol even the stress-free crystal distorts, by its vibration at (½, ½, ¼), which the real one doesn't."], "members": [{"member": "1 F for O", "note": "By formal charges, its ions' shifts give a polarisation in µC/cm² of 8.6 in r²SCAN+rVV10, 9.3 in PBEsol and 8.1 in the LDA.", "r²SCAN+rVV10": 11.6, "PBEsol": 9.8, "LDA": 11.8}, {"member": "1 Ta for Ti", "note": "As the cell repeats, its added Al and Ta atoms form endless rows of sites under 4.7 Å apart. By formal charges, its ions' shifts give a polarisation in µC/cm² of 6.3 in r²SCAN+rVV10, 7.2 in PBEsol and 6.1 in the LDA. Its own record lists a doubt.", "r²SCAN+rVV10": 9.2, "PBEsol": 8.5, "LDA": 9.1}, {"member": "1 interstitial H", "note": "By formal charges, its ions' shifts give a polarisation in µC/cm² of 8.9 in r²SCAN+rVV10, 9.4 in PBEsol and 7.4 in the LDA.", "r²SCAN+rVV10": 10.2, "PBEsol": 7.1, "LDA": 11.1}], "agreement": {"margin": 0.3, "all methods": {"on_each_member's_sign": {"agree": 3, "disagree": 0}, "on_each_pair's_order": {"agree": 2, "disagree": 1}}, "PBEsol against r²SCAN+rVV10": {"on_each_member's_sign": {"agree": 3, "disagree": 0}, "on_each_pair's_order": {"agree": 2, "disagree": 1}, "mean_difference": -1.87, "mean_absolute_difference_as_percent_of_the_mean_size": 18.1, "mean_absolute_difference_in_changes_between_members_as_percent_of_their_mean_size": 100.0}, "LDA against r²SCAN+rVV10": {"on_each_member's_sign": {"agree": 3, "disagree": 0}, "on_each_pair's_order": {"agree": 3, "disagree": 0}, "mean_difference": 0.333, "mean_absolute_difference_as_percent_of_the_mean_size": 3.9, "mean_absolute_difference_in_changes_between_members_as_percent_of_their_mean_size": 41.7}}}, {"quantity": "the permittivity between fields of ±1 MV/cm normal to the film", "methods_and_checks": ["DFT in VASP at 0 K, in small ordered cells, from structures that the learned potential PET-MAD proposed. Each functional has its own relaxations. Of the checks against measurements that bear on such cells, r²SCAN+rVV10 passed none and missed 1, as the members' records say. A doped cell is one arrangement in one shape of cell, either of which can decide the sign of a change."], "members": [{"member": "1 F for O", "r²SCAN+rVV10": 95.0, "PBEsol": 120.0, "LDA": 92.3}, {"member": "1 Ta for Ti", "note": "As the cell repeats, its added Al and Ta atoms form endless rows of sites under 4.7 Å apart. Its own record lists a doubt.", "r²SCAN+rVV10": 85.6, "PBEsol": 101.0, "LDA": 84.6}, {"member": "1 interstitial H", "r²SCAN+rVV10": 102.0, "PBEsol": 129.0, "LDA": 98.6}], "agreement": {"margin": 3.0, "all methods": {"on_each_member's_sign": {"agree": 3, "disagree": 0}, "on_each_pair's_order": {"agree": 3, "disagree": 0}}, "PBEsol against r²SCAN+rVV10": {"on_each_member's_sign": {"agree": 3, "disagree": 0}, "on_each_pair's_order": {"agree": 3, "disagree": 0}, "mean_difference": 22.5, "mean_absolute_difference_as_percent_of_the_mean_size": 23.8, "mean_absolute_difference_in_changes_between_members_as_percent_of_their_mean_size": 70.7}, "LDA against r²SCAN+rVV10": {"on_each_member's_sign": {"agree": 3, "disagree": 0}, "on_each_pair's_order": {"agree": 3, "disagree": 0}, "mean_difference": -2.37, "mean_absolute_difference_as_percent_of_the_mean_size": 2.5, "mean_absolute_difference_in_changes_between_members_as_percent_of_their_mean_size": 14.6}}}, {"quantity": "the gap, in eV", "methods_and_checks": ["DFT in VASP at 0 K, in small ordered cells, from structures that the learned potential PET-MAD proposed. Each functional has its own relaxations, but for the hybrids and any G₀W₀, which are on the r²SCAN+rVV10 structures. Of the checks against measurements that bear on such cells, HSE06 passed 1 and missed none, as the members' records say. A doped cell is one arrangement in one shape of cell, either of which can decide the sign of a change."], "members": [{"member": "1 F for O", "r²SCAN+rVV10": 2.46, "PBEsol": 2.08, "LDA": 2.07, "HSE06": 3.68, "dielectric-dependent hybrid": 3.44}, {"member": "1 Ta for Ti", "note": "As the cell repeats, its added Al and Ta atoms form endless rows of sites under 4.7 Å apart. Its own record lists a doubt.", "r²SCAN+rVV10": 2.4, "PBEsol": 2.02, "LDA": 2.0, "HSE06": 3.6, "dielectric-dependent hybrid": 3.34}, {"member": "1 interstitial H", "r²SCAN+rVV10": 2.56, "PBEsol": 2.18, "LDA": 2.22, "HSE06": 3.76, "dielectric-dependent hybrid": 3.5}], "agreement": {"margin": 0.02, "all methods": {"on_each_member's_sign": {"agree": 3, "disagree": 0}, "on_each_pair's_order": {"agree": 3, "disagree": 0}}, "PBEsol against r²SCAN+rVV10": {"on_each_member's_sign": {"agree": 3, "disagree": 0}, "on_each_pair's_order": {"agree": 3, "disagree": 0}, "mean_difference": -0.38, "mean_absolute_difference_as_percent_of_the_mean_size": 15.4, "mean_absolute_difference_in_changes_between_members_as_percent_of_their_mean_size": 0.0}, "LDA against r²SCAN+rVV10": {"on_each_member's_sign": {"agree": 3, "disagree": 0}, "on_each_pair's_order": {"agree": 3, "disagree": 0}, "mean_difference": -0.377, "mean_absolute_difference_as_percent_of_the_mean_size": 15.2, "mean_absolute_difference_in_changes_between_members_as_percent_of_their_mean_size": 37.5}, "HSE06 against r²SCAN+rVV10": {"on_each_member's_sign": {"agree": 3, "disagree": 0}, "on_each_pair's_order": {"agree": 3, "disagree": 0}, "mean_difference": 1.21, "mean_absolute_difference_as_percent_of_the_mean_size": 48.8, "mean_absolute_difference_in_changes_between_members_as_percent_of_their_mean_size": 12.5}, "dielectric-dependent hybrid against r²SCAN+rVV10": {"on_each_member's_sign": {"agree": 3, "disagree": 0}, "on_each_pair's_order": {"agree": 3, "disagree": 0}, "mean_difference": 0.953, "mean_absolute_difference_as_percent_of_the_mean_size": 38.5, "mean_absolute_difference_in_changes_between_members_as_percent_of_their_mean_size": 25.0}}}]}